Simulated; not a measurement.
{"title": "The residual resistivity of NiAl (CsCl type) with Cl on sites of Ni, 2.8 for each 100 of all its sites, which is 6% of its Ni sites", "composition, at.%": {"Ni": 47.2, "Al": 50.0, "Cl": 2.8}, "the perfect crystal": "NiAl (CsCl type), Pm-3m (221)", "series": ["The residual resistivity of NiAl (CsCl type) with Cl on sites of Ni", "The residual resistivity of NiAl (CsCl type) with defects, about 3 for each 100 of all the crystal's sites", "The residual resistivity of aluminides with Cl on sites of the other element, about 3 for each 100 of all the crystal's sites"], "method": "The Kubo–Greenwood formula, summed by our own script on the levels and velocities of plane-wave PAW DFT in VASP 6.6.1, in r²SCAN, PBEsol and LDA, all on structures that PBEsol relaxed at 400 eV on 2×2×2 k-points. Each method has one self-consistent run on each cell, on 8 other inequivalent k-points, at 400 eV, with a Gaussian smearing of 0.1 eV and the PBE PAW datasets Al, Cl and Ni. These cells have no spin, since PBEsol, begun with parallel moments, had kept none over 0.15 μB by the end of its relaxation, though its iterations can lose weak ones. A periodic cell conducts perfectly by itself, so each one's conductivity, as a mean over directions, was summed with an added scattering rate η of 0.1 to 0.5 eV (a Lorentzian's half width), and fitted to 1/(ρ + aη) + cη. The result is the cells' mean ρ, and the extrapolation is our own. The atoms are at rest, so it leaves out phonons, as well as grain boundaries, surfaces, spin–orbit coupling and localisation beyond the cell.", "structures found by": "Three supercells of different shapes each had 106 Ni and 106 Al sites. In each, 6 random Ni atoms were replaced by Cl. Each cell was shaken and relaxed on the learned potential PET-MAD, and PBEsol then relaxed its atoms and its cell. The disorder is frozen in, and wasn't annealed. We didn't calculate whether the crystal would hold so much, or would hold it in this form, so a real film may instead have other defects, clusters or a second phase.", "our tests": "We compared about 680 of our results with about 3 defects for each 100 sites, in PBEsol, with the dilute limit by another method and program, which they needn't match exactly. In hosts with ample carriers, about 530 defects with no spin gave a median of 0.99 times that limit, with four fifths between 0.78 and 1.22 times, and all between 0.3 and 2.5. Another 70 weak scatterers, whose limit is under 5 µΩ·cm, gave 0.8 to 2.3 times, and 34 that were run with spin 0.2 to 1.9. In semimetals and other hosts with few carriers, 46 gave 0.1 to 3.3 times. That leaves out the cases that we call unresolved and ten whose guests lay in another place, and no larger amount was compared. The functionals share these errors, so their spread is no bound on them.", "lab check": "This method narrowly passed its lab check on crystals. r²SCAN (or PBEsol, for three with moments) was off by a factor of 1.32 on average, where our limit for passing is 1.35, against the measured residual resistivities of 21 crystals with 2 to 26% of vacancies or solutes. It gave 0.6 to 1.3 times the measured value, but 3.5 times for one nitride whose perfect crystal is unstable. It put in the right order all ten pairs that differ only in amount, and whose measured values differ by over 20%. None had interstitials or exchanged atoms, and none was of NiAl, TiN, Ru, Mo, Rh or Ir.", "results": {"r²SCAN": {"the residual resistivity, in µΩ·cm": 46.8, "the same from each cell alone, µΩ·cm": [47.4, 40.9, 52.2], "the same from η of 0.2 to 0.6 eV, µΩ·cm": 48.5, "the same for the perfect crystal, which should give zero, µΩ·cm": 0.3, "states at the Fermi level, per eV and atom": 0.36, "the perfect crystal's states there": 0.38}, "PBEsol": {"the residual resistivity, in µΩ·cm": 45.4, "the same from each cell alone, µΩ·cm": [45.2, 39.8, 51.1], "the same from η of 0.2 to 0.6 eV, µΩ·cm": 46.9, "the same for the perfect crystal, which should give zero, µΩ·cm": 0.3, "states at the Fermi level, per eV and atom": 0.37, "the perfect crystal's states there": 0.39}, "LDA": {"the residual resistivity, in µΩ·cm": 44.9, "the same from each cell alone, µΩ·cm": [44.5, 39.5, 50.6], "the same from η of 0.2 to 0.6 eV, µΩ·cm": 46.3, "the same for the perfect crystal, which should give zero, µΩ·cm": 0.3, "states at the Fermi level, per eV and atom": 0.36, "the perfect crystal's states there": 0.39}}, "the methods' range, as % of their mean": 4, "the resistivity over the number of defects for each 100 of all the sites, µΩ·cm": {"r²SCAN": 17, "PBEsol": 16, "LDA": 16}, "each element's rough share of the states at the Fermi level within the atoms' spheres, in r²SCAN, %": {"Ni": 89, "Al": 10, "Cl": 1}, "the relaxed cells, in PBEsol": {"density, g/cm³": 5.82, "the perfect crystal's density, g/cm³": 6.1, "swelling over the perfect crystal with as many sites, % by volume (unsure by 0.5 points or more)": 3.0, "the largest principal strain of any cell against the perfect crystal, at equal volumes, % (unsure by up to 2 points)": 0.8, "rms move of the atoms from their sites, Å": 0.12, "shortest and typical distance from an atom of the first element to the nearest of the second, Å": {"Cl–Cl": [2.72, 4.94], "Cl–Ni": [2.37, 2.61], "Cl–Al": [2.34, 2.4], "Ni–Ni": [2.72, 2.8], "Ni–Al": [2.34, 2.43], "Al–Al": [2.72, 2.8]}}, "the first cell": {"vectors, Å": [[0.001, -11.551, 5.746], [2.897, -5.773, -11.487], [14.489, 2.887, 2.874]], "atoms, Å": [["Al", 4.08, -9.93, -7.37], ["Al", 4.32, -15.85, -4.31], ["Al", 4.34, -12.97, -4.3], ["Al", 4.34, -13.01, -1.4], ["Al", 4.11, -10.19, -4.15], ["Al", 4.33, -10.11, -1.41], ["Al", 4.31, -10.06, 1.4], ["Al", 4.28, -9.99, 4.33], ["Al", 4.39, -7.2, -7.14], ["Al", 4.26, -7.13, -4.22], ["Al", 4.36, -7.24, -1.44], ["Al", 4.35, -7.22, 1.41], ["Al", 4.48, -7.28, 4.27], ["Al", 4.35, -4.27, -7.16], ["Al", 4.34, -4.33, -4.27], ["Al", 4.34, -4.36, -1.43], ["Al", 4.38, -4.37, 1.37], ["Al", 7.5, -10.06, -7.32], ["Al", 4.28, -13.01, 1.44], ["Al", 4.23, -1.55, -1.37], ["Al", 4.31, -1.49, 1.35], ["Al", 7.22, -15.81, -4.33], ["Al", 7.26, -12.97, -4.31], ["Al", 7.24, -12.99, -1.42], ["Al", 7.47, -10.21, -4.17], ["Al", 7.27, -10.12, -1.42], ["Al", 7.31, -10.1, 1.39], ["Al", 7.37, -9.98, 4.36], ["Al", 7.14, -7.34, -7.03], ["Al", 7.38, -7.11, -4.2], ["Al", 7.27, -7.23, -1.43], ["Al", 7.29, -7.22, 1.39], ["Al", 7.31, -7.22, 4.3], ["Al", 10.17, -12.98, -4.31], ["Al", 7.16, -4.2, -7.11], ["Al", 7.28, -4.32, -4.28], ["Al", 7.26, -4.36, -1.43], ["Al", 7.28, -4.39, 1.37], ["Al", 7.33, -4.35, 4.26], ["Al", 7.31, -13.04, 1.4], ["Al", 7.38, -1.55, -1.39], ["Al", 7.33, -1.47, 1.36], ["Al", 10.25, -7.32, -7.17], ["Al", 7.3, -10.05, 7.17], ["Al", 10.18, -13.01, -1.4], ["Al", 10.21, -10.11, -4.28], ["Al", 10.14, -10.1, -1.43], ["Al", 10.17, -10.11, 1.43], ["Al", 10.17, -10.09, 4.33], ["Al", 10.2, -7.22, -4.27], ["Al", 10.19, -7.23, -1.44], ["Al", 10.15, -7.25, 1.43], ["Al", 10.15, -7.23, 4.29], ["Al", 13.04, -12.94, -4.31], ["Al", 10.22, -4.27, -7.16], ["Al", 10.15, -4.34, -4.31], ["Al", 10.18, -4.33, -1.42], ["Al", 10.16, -4.37, 1.42], ["Al", 10.14, -4.34, 4.28], ["Al", 10.15, -1.45, -4.32], ["Al", 10.16, -1.43, -1.41], ["Al", 10.17, -1.44, 1.41], ["Al", 13.03, -7.24, -7.21], ["Al", 10.16, 1.46, 1.43], ["Al", 13.04, -12.98, -1.43], ["Al", 13.05, -10.13, -4.29], ["Al", 13.04, -10.12, -1.41], ["Al", 13.03, -10.09, 1.46], ["Al", 13.03, -10.07, 4.33], ["Al", 13.0, -7.25, -4.31], ["Al", 13.04, -7.25, -1.41], ["Al", 13.05, -7.24, 1.45], ["Al", 13.01, -7.23, 4.3], ["Al", 13.04, -7.19, 7.19], ["Al", 13.03, -4.31, -7.2], ["Al", 12.92, -4.41, -4.37], ["Al", 12.99, -4.38, -1.36], ["Al", 13.03, -4.34, 1.46], ["Al", 13.0, -4.36, 4.28], ["Al", 15.89, -10.13, -4.32], ["Al", 12.97, -1.35, -4.34], ["Al", 12.98, -1.38, -1.37], ["Al", 13.02, -1.43, 1.45], ["Al", 12.92, -1.57, 4.24], ["Al", 13.05, 1.46, 1.42], ["Al", 15.79, -4.17, -7.32], ["Al", 15.94, -12.95, -1.45], ["Al", 15.91, -10.11, -1.42], ["Al", 15.93, -10.1, 1.49], ["Al", 1.44, -12.97, 1.46], ["Al", 15.81, -7.29, -4.29], ["Al", 15.86, -7.25, -1.37], ["Al", 1.44, -10.11, -1.42], ["Al", 1.43, -10.08, 1.43], ["Al", 1.41, -10.1, 4.32], ["Al", 15.95, -4.37, -4.33], ["Al", 15.93, -4.37, -1.35], ["Al", 1.41, -7.23, -1.41], ["Al", 1.44, -7.25, 1.42], ["Al", 4.24, -13.1, -7.26], ["Al", 15.99, -1.34, -4.35], ["Al", 1.48, -4.29, -4.26], ["Al", 1.43, -4.32, -1.43], ["Al", 1.53, -4.46, 1.38], ["Al", 1.42, -1.43, -1.43], ["Al", 4.44, -7.11, -10.14], ["Cl", 2.73, -8.51, -9.02], ["Cl", 5.68, -11.3, -6.34], ["Cl", 5.83, -11.56, 3.21], ["Cl", 5.81, -8.86, -5.16], ["Cl", 8.54, -5.94, -8.38], ["Cl", 14.46, -2.93, -3.0], ["Ni", 14.46, -2.99, 5.72], ["Ni", 17.38, -2.9, -8.6], ["Ni", 2.9, -14.39, -5.73], ["Ni", 2.92, -14.38, -2.88], ["Ni", 2.75, -11.51, -5.76], ["Ni", 2.83, -11.65, -2.8], ["Ni", 2.91, -11.53, 0.05], ["Ni", 2.79, -11.52, 2.88], ["Ni", 2.74, -8.66, -5.68], ["Ni", 2.89, -8.64, -2.84], ["Ni", 2.87, -8.64, -0.03], ["Ni", 2.93, -8.64, 2.89], ["Ni", 2.86, -5.64, -8.57], ["Ni", 3.0, -5.81, -5.77], ["Ni", 2.8, -5.75, -2.86], ["Ni", 2.93, -5.84, -0.07], ["Ni", 2.92, -5.8, 2.8], ["Ni", 2.84, -2.93, -5.72], ["Ni", 2.91, -2.85, -2.84], ["Ni", 2.79, -2.96, 0.04], ["Ni", 3.0, 0.08, -0.03], ["Ni", 5.73, -14.43, -5.74], ["Ni", 5.82, -14.42, -2.91], ["Ni", 5.79, -11.54, -2.83], ["Ni", 5.8, -11.56, -0.04], ["Ni", 5.91, -8.66, -8.66], ["Ni", 5.83, -8.66, -2.78], ["Ni", 5.82, -8.71, 0.04], ["Ni", 5.88, -8.58, 2.81], ["Ni", 5.81, -8.7, 5.76], ["Ni", 5.65, -5.75, -8.6], ["Ni", 5.84, -5.67, -5.72], ["Ni", 5.81, -5.8, -2.88], ["Ni", 5.81, -5.82, -0.03], ["Ni", 5.85, -5.82, 2.83], ["Ni", 5.75, -2.84, -5.63], ["Ni", 5.82, -2.99, -2.83], ["Ni", 5.82, -2.83, -0.02], ["Ni", 5.9, -2.99, 2.72], ["Ni", 5.82, 0.02, -0.02], ["Ni", 8.72, -14.35, -2.87], ["Ni", 8.81, -11.52, -5.76], ["Ni", 8.77, -11.63, -2.8], ["Ni", 8.69, -11.56, 0.02], ["Ni", 8.82, -11.55, 2.88], ["Ni", 8.83, -8.66, -5.75], ["Ni", 8.72, -8.65, -2.86], ["Ni", 8.74, -8.65, -0.03], ["Ni", 8.7, -8.7, 2.83], ["Ni", 8.78, -8.6, 5.78], ["Ni", 8.73, -5.8, -5.66], ["Ni", 8.79, -5.73, -2.8], ["Ni", 8.74, -5.8, -0.04], ["Ni", 8.73, -5.8, 2.84], ["Ni", 8.74, -2.95, -5.79], ["Ni", 8.7, -2.88, -2.88], ["Ni", 8.79, -2.96, 0.01], ["Ni", 8.69, -2.88, 2.8], ["Ni", 8.65, 0.04, -0.01], ["Ni", 11.6, -14.43, -2.88], ["Ni", 11.6, -11.55, -5.75], ["Ni", 11.59, -11.56, -2.83], ["Ni", 11.56, -11.51, -0.03], ["Ni", 11.62, -11.56, 2.9], ["Ni", 11.64, -8.71, -5.72], ["Ni", 11.62, -8.68, -2.85], ["Ni", 11.61, -8.68, 0.01], ["Ni", 11.58, -8.67, 2.87], ["Ni", 11.6, -8.64, 5.78], ["Ni", 11.68, -5.77, -8.65], ["Ni", 11.52, -5.81, -5.84], ["Ni", 11.65, -5.75, -2.84], ["Ni", 11.59, -5.83, 0.04], ["Ni", 11.58, -5.8, 2.86], ["Ni", 11.56, -5.78, 5.71], ["Ni", 11.66, -2.85, -5.69], ["Ni", 11.5, -2.87, -2.86], ["Ni", 11.63, -2.88, -0.02], ["Ni", 11.52, -2.94, 2.81], ["Ni", 11.57, 0.05, 0.03], ["Ni", 11.6, 0.0, 2.89], ["Ni", 14.43, -14.35, -2.94], ["Ni", 14.48, -11.54, -2.85], ["Ni", 14.48, -11.57, 0.06], ["Ni", 14.46, -11.45, 2.91], ["Ni", 14.46, -8.67, -5.76], ["Ni", 14.44, -8.71, -2.84], ["Ni", 14.49, -8.69, 0.05], ["Ni", 14.49, -8.66, 2.89], ["Ni", 14.48, -8.63, 5.75], ["Ni", 14.34, -5.76, -5.72], ["Ni", 14.46, -5.88, -2.88], ["Ni", 14.46, -5.74, 0.0], ["Ni", 14.46, -5.81, 2.87], ["Ni", 14.42, -5.79, 5.7], ["Ni", 14.51, -2.88, -5.82], ["Ni", 14.46, -2.87, 0.1], ["Ni", 14.47, -2.86, 2.9], ["Ni", 14.48, -0.03, -0.05], ["Ni", 14.47, -0.01, 2.8]]}, "run_times": ["relaxations with the learned potential PET-MAD, and not DFT, 4 runs (212 atoms): 32 to 76 s each on 4 vCPUs (AMD EPYC).", "PBEsol test for moments, in VASP, 4 runs (212 atoms): 1,371 to 2,545 s each on 32 vCPUs (AMD EPYC).", "PBEsol relaxation, in VASP, 7 runs (212 atoms): 535 to 6,237 s each on 32 vCPUs (AMD EPYC, Intel Xeon).", "r²SCAN single point with optical matrix elements, in VASP, 6 runs (212 atoms): 2,941 to 4,215 s each on 32 vCPUs (AMD EPYC, Intel Xeon).", "PBEsol single point with optical matrix elements, in VASP, 6 runs (212 atoms): 1,454 to 2,693 s each on 32 vCPUs (AMD EPYC, Intel Xeon).", "LDA single point with optical matrix elements, in VASP, 6 runs (212 atoms): 1,559 to 3,173 s each on 32 vCPUs (AMD EPYC, Intel Xeon)."]}